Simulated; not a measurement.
{"formula": "Rh4PdPt4", "space_group": "I4/mmm", "property": "relaxed structure and formation energy", "method": {"name": "r²SCAN", "program": "dft", "known_error": "On alloys and other crystals with few anions or none in our tests, it missed measured formation enthalpies by 0.05 eV per atom and volumes by 1.5% on average. Its competing phases and elements may have used any of our builds. Put on one zero, their energies agreed within 0.13 meV per atom in nine of ten, but about one magnetic run in fifty ended in another state."}, "notes": ["A learned potential took the relaxation's first steps, and DFT finished it. No distortion of lower symmetry was looked for, except any that an order of spins or orbitals brings, so the crystal may be unstable against one.", "The values with spin–orbit coupling rest on a further run, with no atom moved and the spins started along c. All the others leave it out.", "The hull is built from a list of measured and predicted phases of these elements, in the same method. Most of those were relaxed by a learned potential and then loosely by DFT, which in a few left the potential's cell as it was.", "In our tests the cohesive energies of 22 transition metals missed by 0.4 eV per atom on average, and a compound carries its elements' errors in proportion.", "The states at the Fermi level are averaged over about 0.1 eV.", "The formation energy is relative to fcc Rh, fcc Pd (ferromagnetic in r²SCAN, unlike the real metal; the moments lower that metal by about 10 meV per Pd atom) and fcc Pt.", "Our list of phases has no other structure of this formula, so none was compared.", "The magnetic orders were compared without spin–orbit coupling, which is strong on Rh, and can change which is lowest.", "r²SCAN can give a metal moments that are too large, or that the real one lacks, and can choose the wrong order."], "structure": {"cell": {"a": 8.254, "c": 3.885}, "sites": [["Rh", "8h", 0.3327, 0.3327, 0], ["Pd", "2a", 0, 0, 0], ["Pt", "8i", 0.3294, 0, 0]], "relaxed_in": "r²SCAN", "before_relaxation": {"source": "a calculated one from the Alexandria database", "space_group": "I4/mmm", "cell": {"a": 8.317, "c": 3.891}, "sites": [["Rh", "8h", 0.333, 0.333, 0], ["Pd", "2a", 0, 0, 0], ["Pt", "8i", 0.3303, 0, 0]]}}, "values": {"formation_energy_eV_per_atom": -0.006, "energy_above_hull_meV_per_atom": 25, "cohesive_energy_eV_per_atom": 5.4, "band_gap_eV": 0.0, "states_at_fermi_level_per_eV_per_atom": 1.33, "unenhanced_sommerfeld_coefficient_mJ_per_K2_per_mol_of_atoms": 3.14, "density_g_per_cm3": 16.29, "volume_Å3_per_atom": 14.7, "magnetic_order": "ferromagnetic", "kind_of_order_is_decided_in_this_method": true, "net_moment_μB_per_formula_unit": 5.61, "formation_energy_with_spin_orbit_eV_per_atom": -0.006, "band_gap_with_spin_orbit_eV": 0.0, "states_at_fermi_level_with_spin_orbit_per_eV_per_atom": 1.37, "dimensions_of_bonding": 3, "is_polar": false, "nearest_neighbours_Å": {"Pd–Pt": 2.72, "Rh–Pt": 2.73}, "neighbours": {"Rh": "6 Pt (4 at 2.73 and 2 at 2.75 Å), 4 Rh (2 at 2.74 and 2 at 2.76 Å) and 2 Pd at 2.75 Å [cuboctahedron]", "Pd": "4 Pt at 2.72 Å and 8 Rh at 2.75 Å [cuboctahedron]", "Pt": "1 Pd at 2.72 Å, 6 Rh (4 at 2.73 and 2 at 2.75 Å) and 5 Pt (4 at 2.78 and 1 at 2.82 Å) [cuboctahedron]"}, "shortest_distances_of_other_pairs_Å": {"Pd–Pd": 3.89}, "lowest_mixture_of_other_formulas": [{"formula": "RhPt", "space_group": "I4_1/amd", "share_of_atoms": 0.556, "formation_energy_eV_per_atom": -0.029, "structure_is_from": "Alexandria"}, {"formula": "PdPt", "space_group": "R-3m", "share_of_atoms": 0.222, "formation_energy_eV_per_atom": -0.04, "structure_is_from": "the Materials Project"}, {"formula": "Rh3Pt", "space_group": "I4/mmm", "share_of_atoms": 0.222, "formation_energy_eV_per_atom": -0.023, "structure_is_from": "the Materials Project"}], "energy_above_that_mixture_meV_per_atom": 25}, "run_times": {"relaxation_and_ground_state": ["The learned potential PET-MAD, first guess at the structure, which DFT may not use (9 atoms): 11 s on 4 vCPUs (AMD EPYC).", "r²SCAN single point, 10 runs (9 atoms): from 5 s (320 k-points, light settings) to 42 s (648 k-points, spin-polarised) on 4 vCPUs, summing to 3.2 min.", "r²SCAN single point, 7 runs (spin-polarised, light settings): from 9 s (18 atoms, 160 k-points) to 52 s (36 atoms, 96 k-points) on 16 vCPUs (AMD EPYC), summing to 2.0 min.", "r²SCAN relaxation, 2 runs (9 atoms): 12 s (648 k-points, 4 steps) and 14 s (320 k-points, spin-polarised, 6 steps) on 16 vCPUs.", "r²SCAN relaxation (9 atoms, 320 k-points, 5 steps): 19 s on 4 vCPUs (AMD EPYC).", "r²SCAN single point with band energies (9 atoms, 648 k-points, bands at 159 k-points, spin-polarised): 18 s on 16 vCPUs (AMD EPYC).", "r²SCAN single point with density of states (9 atoms, 192 k-points, 1,536-point k-mesh for the density of states, spin-polarised): 14 s on 16 vCPUs (AMD EPYC).", "r²SCAN+SOC single point with density of states (9 atoms, 192 k-points, 1,536-point k-mesh for the density of states): 40 s on 16 vCPUs (Intel Xeon).", "Together these used 73 vCPU-minutes."]}}